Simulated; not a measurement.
{"formula": "BaPr2ZnO5", "space_group": "I4/mcm", "property": "electric field gradients and quadrupole couplings", "method": {"name": "r²SCAN", "program": "our DFT code", "known_error": "In our tests on 74 crystals, 83 quadrupole couplings of various elements lay typically 10% from the measured ones, and within 25% four times in five, though small ones can be far off."}, "notes": ["The gradients are for atoms at rest. Vzz is the tensor's principal value of largest size. A coupling is the size of eQVzz/h, for the isotope's tabulated quadrupole moment Q (Stone, IAEA, INDC(NDS)-0833, 2021). A site's number counts its element's sites in the structure's order.", "Any hyperfine field from the 4f moments of Pr is left out.", "The remaining notes are on the crystal's structure and ground state.", "Pr is calculated as trivalent, with its 4f electrons held in the core, so their moment and levels are left out. Its PAW file is pslibrary's, regenerated with an added f projector that was set by agreement with VASP.", "Pr's filled 4f level can really lie above the anions' bands, and narrow the gap greatly.", "The gap in r²SCAN is usually too narrow, unless a real 4f level lies inside it."], "values": {"sites": {"Ba": {"Vzz_1e21_V_per_m2": -6.79, "asymmetry": 0.0, "isotope": "137Ba", "quadrupole_coupling_size_MHz": 38.8, "highest_NQR_line_MHz": 19.4}, "Pr": {"Vzz_1e21_V_per_m2": null}, "Zn": {"Vzz_1e21_V_per_m2": -5.97, "asymmetry": 0.0, "Vzz_axis": "along c", "isotope": "67Zn", "quadrupole_coupling_size_MHz": 17.6, "highest_NQR_line_MHz": 5.28}, "O1": {"Vzz_1e21_V_per_m2": -0.84, "asymmetry": 0.0, "isotope": "17O", "quadrupole_coupling_size_MHz": 0.517, "highest_NQR_line_MHz": 0.155}, "O2": {"Vzz_1e21_V_per_m2": 3.04, "asymmetry": 0.03, "isotope": "17O", "quadrupole_coupling_size_MHz": 1.88, "highest_NQR_line_MHz": 0.564}}}, "structure": {"cell": {"a": 6.831, "c": 11.589}, "sites": [["Ba", "4a", 0, 0, 0.25], ["Pr", "8h", 0.1724, 0.6724, 0], ["Zn", "4b", 0, 0.5, 0.25], ["O", "4c", 0, 0, 0], ["O", "16l", 0.144, 0.644, 0.3677]], "relaxed_in": "r²SCAN", "starting_structure": "a calculated one from the Open Quantum Materials Database"}, "ground_state": {"method": "r²SCAN", "program": "our DFT code", "energy_above_hull_meV_per_atom": 0, "magnetic_order_without_4f_moments": "none"}, "notes_on_the_results": {"notes": ["In 10²¹ V/m², Vzz comes out as +6.97 (asymmetry 0.15) at Pr. That isn't given as a value, since the 4f electrons are frozen as a round shell, which leaves out their own gradient."]}, "run_times": {"this_property": ["Our DFT code, r²SCAN single point with electric field gradients (18 atoms, 144 k-points): 13 s on 4 vCPUs (AMD EPYC)."]}}